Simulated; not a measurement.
{"formula": "Na3Y2PaSe6", "space_group": "C2/m", "property": "electric field gradients and quadrupole couplings", "method": {"name": "r²SCAN+rVV10", "program": "dft", "known_error": "In our tests on 74 crystals, none a known magnet or with a U, 83 quadrupole couplings lay typically 10% from the measured ones, but small ones can be far off, and in four salts with nearly degenerate d orbitals Fe's Mössbauer splittings were mostly 1.6 to 3 times too large."}, "notes": ["The gradients are for atoms at rest. Vzz is the tensor's principal value of largest size. A coupling is the size of eQVzz/h, for the isotope's tabulated quadrupole moment Q (Stone, IAEA, INDC(NDS)-0833, 2021). A site's number counts its element's sites in the structure's order.", "Spin–orbit coupling is left out, which can move the gradients at and beside Pa. In our tests it moved some heavy elements' by next to nothing, and Bi's in Bi₂Se₃ by over half.", "The gradients are those of the magnetic state, whose order, uneven filling of the orbitals or slight distortion can give a site a gradient or an asymmetry that the structure's symmetry forbids. Where it makes a site's atoms differ, the largest is given. An NQR line leaves out the hyperfine field of that order, which would split it.", "The remaining notes are on the crystal's structure and ground state.", "Few compounds of Pa have been made, so a missing competing phase is likelier than usual.", "A partly filled 5f shell has several states in r²SCAN, and a calculation can end in one that is up to 0.1 eV per atom above the lowest, with another gap and another ranking of the magnetic orders.", "r²SCAN puts the filled 5f levels of protactinium too high and the empty ones too low, which can close a gap.", "r²SCAN+rVV10 can give a metal moments that are too large, or that the real one lacks, and can choose the wrong order."], "caution": "Some of these results are doubtful; see the notes after them.", "values": {"sites": {"Na1": {"Vzz_1e21_V_per_m2": -0.13, "asymmetry": 0.57, "Vzz_axis": "at 25° to its shortest bond (to Se)", "isotope": "23Na", "quadrupole_coupling_size_MHz": 0.317, "highest_NQR_line_MHz": 0.167}, "Na2": {"Vzz_1e21_V_per_m2": -0.09, "asymmetry": 0.47, "Vzz_axis": "at 50° to its shortest bond (to Se)", "isotope": "23Na", "quadrupole_coupling_size_MHz": 0.223, "highest_NQR_line_MHz": 0.116}, "Y": {"Vzz_1e21_V_per_m2": 0.51, "asymmetry": 0.01}, "Pa": {"Vzz_1e21_V_per_m2": null}, "Se1": {"Vzz_1e21_V_per_m2": -2.36, "asymmetry": 0.25}, "Se2": {"Vzz_1e21_V_per_m2": -2.33, "asymmetry": 0.2}}}, "structure": {"cell": {"a": 7.134, "b": 12.375, "c": 7.296, "beta": 109.04}, "sites": [["Na", "2a", 0, 0, 0], ["Na", "4g", 0, 0.333, 0], ["Y", "4h", 0, 0.1656, 0.5], ["Pa", "2d", 0, 0.5, 0.5], ["Se", "4i", 0.2441, 0, 0.7378], ["Se", "8j", 0.2462, 0.3319, 0.7366]], "relaxed_in": "r²SCAN+rVV10", "starting_structure": "a calculated one from the Alexandria database"}, "ground_state": {"method": "r²SCAN+rVV10", "program": "dft", "energy_above_hull_meV_per_atom": 32, "magnetic_order": "antiferromagnetic"}, "notes_on_the_results": {"notes": ["In 10²¹ V/m², Vzz comes out as +6.99 (asymmetry 0.31) at Pa. That isn't given as a value, since the f shell may be partly filled, and this calculation can't be relied on for which of its orbitals are filled.", "At Y, Se1 and Se2, a coarser mesh of k-points may change the gradient by up to a quarter, or by 0.04 × 10²¹ V/m² where it is small.", "The remaining notes are on the crystal's structure and ground state.", "The ground state's moments on protactinium are the spins alone, without the orbital moments that spin–orbit coupling brings. The real moments on protactinium, and their order, may be quite different, or they may vanish."]}, "run_times": {"this_property": ["r²SCAN+rVV10 single point with electric field gradients, 2 runs (24 atoms, spin-polarised): 2.4 min (144 k-points) and 4.3 min (324 k-points) on 16 vCPUs (Intel Xeon)."]}}